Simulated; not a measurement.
{"formula": "MgGa2TiO6", "space_group": "R3", "property": "dielectric response", "method": {"name": "r²SCAN perturbation theory, at 0 K", "program": "dft", "known_error": "In our tests against measurements, in r²SCAN, electronic permittivities under 5, in transition metals' compounds, were typically 10% off (4 crystals), and static ones under 20 were 4% off (85, mostly measured at room temperature)."}, "notes": ["The indices and the reflectance, at normal incidence, hold well below the gap and above the vibrations, and the polarisability is by Clausius and Mossotti's relation. A single permittivity is a mean over directions, and the single index and the reflectance follow from the mean electronic permittivity. The principal indices are listed lowest first, and the birefringence is their spread.", "Tensors have x along a and y in the plane of a and b, and a Born tensor is that of the atom at its site's listed position, with a row for each direction of the field. An element's sites are numbered in the structure's order.", "The listed frequencies are harmonic, at Γ and transverse, with each degenerate set given once. Stability away from Γ wasn't calculated.", "The static permittivity is for a cell that keeps its shape, so it leaves out any part from a piezoelectric strain.", "The remaining notes are on the crystal's structure and ground state.", "In a wide-gap oxide of Ti, V, Nb, Ta, Mo or W, the gap in r²SCAN is typically 0 to 15% below the measured edge of absorption, by our tests."], "caution": "Some of these results are doubtful; see the notes after them.", "values": {"static_permittivity": 17.3, "electronic_permittivity": 4.38, "ionic_permittivity": 13.0, "refractive_index": 2.09, "principal_refractive_indices": [2.046, 2.117, 2.117], "birefringence": 0.072, "reflectance_below_the_gap": 0.125, "electronic_polarisability_Å3_per_formula_unit": 12.6, "static_permittivity_tensor": [[16.6, 0, 0], [0, 16.6, 0], [0, 0, 18.8]], "electronic_permittivity_tensor": [[4.48, 0, 0], [0, 4.48, 0], [0, 0, 4.19]], "born_charges_e": [{"site": "Mg", "mean": 2.31, "tensor": [[2.27, 0.27, 0], [-0.27, 2.27, 0], [0, 0, 2.38]]}, {"site": "Ga1", "mean": 3.23, "tensor": [[3.59, -0.13, 0], [0.13, 3.59, 0], [0, 0, 2.52]]}, {"site": "Ga2", "mean": 3.49, "tensor": [[3.2, -0.27, 0], [0.27, 3.2, 0], [0, 0, 4.08]]}, {"site": "Ti", "mean": 4.91, "tensor": [[5.22, 0.28, 0], [-0.28, 5.22, 0], [0, 0, 4.28]]}, {"site": "O1", "mean": -2.43, "tensor": [[-2.25, -0.6, -0.66], [-0.49, -2.91, -0.47], [-0.77, -0.55, -2.12]]}, {"site": "O2", "mean": -2.22, "tensor": [[-2.59, 0.26, 0.22], [0.26, -1.77, 0.22], [0.18, 0.33, -2.3]]}], "infrared_active_frequencies_cm-1": [158, 206, 243, 262, 294, 301, 327, 360, 393, 430, 446, 474, 489, 528, 551, 647, 657, 703], "permittivity_that_each_adds": [0.01, 1.08, 1.78, 1.04, 2.42, 0.8, 1.19, 0.73, 0.01, 1.05, 0.0, 1.69, 0.34, 0.28, 0.47, 0.03, 0.02, 0.01], "other_optical_frequencies_cm-1": [], "highest_polar_longitudinal_frequency_cm-1": 763}, "structure": {"cell": {"a": 5.025, "c": 13.615}, "sites": [["Mg", "3a", 0, 0, 0], ["Ga", "3a", 0, 0, 0.2144], ["Ga", "3a", 0, 0, 0.7078], ["Ti", "3a", 0, 0, 0.5004], ["O", "9b", 0.002, 0.315, 0.1079], ["O", "9b", 0.0445, 0.6803, 0.2713]], "relaxed_in": "r²SCAN", "starting_structure": "a calculated one from the Alexandria database"}, "ground_state": {"method": "r²SCAN", "program": "dft", "energy_above_hull_meV_per_atom": 55, "magnetic_order": "none"}, "notes_on_the_results": {"notes": ["The k-mesh may be coarse for the vibrations. It wasn't refined further, since a small error in their forces would change the static permittivity by under 4%.", "Of the 13.0 that the ions add to the mean permittivity, 2.42 comes from the vibration at 294 cm⁻¹ (kinetic energy 48% Mg, 41% O and 11% Ti), 1.78 from that at 243 cm⁻¹ (55% Ga, 30% O and 12% Mg) and 1.69 from that at 474 cm⁻¹ (84% O). The lowest vibration that adds 0.1 or more is at 206 cm⁻¹ (73% Ga and 22% O), and adds 1.08. The polar vibrations' mean frequency, weighted by what each adds and taken over inverse squares, is 302 cm⁻¹.", "The lowest optical vibration's kinetic energy is 75% Ga and 18% Ti, and the highest one's 99% O."]}, "run_times": {"this_property": ["r²SCAN DFPT Γ-point phonons, permittivity and Born charges with their ground state (10 atoms, 98 k-points, further k-points of its own for the field's response): 32 s on 16 vCPUs (Intel Xeon)."]}}